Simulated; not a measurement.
{"formula": "Ba4Sr2Y3Sb3O18", "space_group": "P1", "property": "electric field gradients and quadrupole couplings", "method": {"name": "r²SCAN", "program": "dft", "known_error": "In our tests on 74 crystals, 83 quadrupole couplings of various elements lay typically 10% from the measured ones, and within 25% four times in five, though small ones can be far off."}, "notes": ["The gradients are for atoms at rest. Vzz is the tensor's principal value of largest size. A coupling is the size of eQVzz/h, for the isotope's tabulated quadrupole moment Q (Stone, IAEA, INDC(NDS)-0833, 2021). A site's number counts its element's sites in the structure's order.", "Spin–orbit coupling is left out, which can move the gradients at and beside Sb. In our tests it moved some heavy elements' by next to nothing, and Bi's in Bi₂Se₃ by over half.", "The remaining notes are on the crystal's structure and ground state.", "The gap in r²SCAN is typically 20 to 30% too narrow, by our tests."], "caution": "Some of these results are doubtful; see the notes after them.", "structure": {"cell": {"a": 5.931, "b": 5.92, "c": 13.259, "alpha": 102.81, "beta": 103.1, "gamma": 90.27}, "sites": [["Ba", "1a", 0, 0, 0], ["Ba", "1a", 0.168, 0.1702, 0.3337], ["Ba", "1a", 0.3379, 0.3349, 0.6692], ["Ba", "1a", 0.6695, 0.6676, 0.3343], ["Sr", "1a", 0.5076, 0.4965, 0.0002], ["Sr", "1a", 0.8459, 0.8268, 0.6638], ["Y", "1a", 0.2554, 0.7532, 0.5022], ["Y", "1a", 0.5846, 0.0825, 0.1659], ["Y", "1a", 0.92, 0.4161, 0.8342], ["Sb", "1a", 0.0844, 0.5824, 0.1657], ["Sb", "1a", 0.4211, 0.9173, 0.8343], ["Sb", "1a", 0.7546, 0.2537, 0.5027], ["O", "1a", 0.1871, 0.6871, 0.3241], ["O", "1a", 0.1668, 0.7151, 0.8498], ["O", "1a", 0.218, 0.1863, 0.8364], ["O", "1a", 0.3048, 0.3303, 0.1672], ["O", "1a", 0.3048, 0.8151, 0.6775], ["O", "1a", 0.3322, 0.786, 0.1463], ["O", "1a", 0.525, 0.0339, 0.9911], ["O", "1a", 0.5179, 0.035, 0.519], ["O", "1a", 0.5334, 0.5052, 0.502], ["O", "1a", 0.6264, 0.6522, 0.8411], ["O", "1a", 0.6533, 0.1503, 0.3444], ["O", "1a", 0.6793, 0.1037, 0.8111], ["O", "1a", 0.8401, 0.371, 0.182], ["O", "1a", 0.8539, 0.3698, 0.6595], ["O", "1a", 0.8649, 0.8352, 0.1657], ["O", "1a", 0.9774, 0.0041, 0.5074], ["O", "1a", 0.9956, 0.4684, 0.4863], ["O", "1a", 0.9701, 0.479, 0.0091]], "relaxed_in": "r²SCAN", "starting_structure": "a calculated one from the Materials Project"}, "values": {"sites": {"Ba1": {"Vzz_1e21_V_per_m2": -4.64, "asymmetry": 0.65, "isotope": "137Ba", "quadrupole_coupling_size_MHz": 26.5, "highest_NQR_line_MHz": 14.1}, "Ba2": {"Vzz_1e21_V_per_m2": -2.48, "asymmetry": 0.14, "isotope": "137Ba", "quadrupole_coupling_size_MHz": 14.1, "highest_NQR_line_MHz": 7.09}, "Ba3": {"Vzz_1e21_V_per_m2": -2.74, "asymmetry": 0.27, "isotope": "137Ba", "quadrupole_coupling_size_MHz": 15.6, "highest_NQR_line_MHz": 7.92}, "Ba4": {"Vzz_1e21_V_per_m2": -3.31, "asymmetry": 0.7, "isotope": "137Ba", "quadrupole_coupling_size_MHz": 18.9, "highest_NQR_line_MHz": 10.2}, "Sr1": {"Vzz_1e21_V_per_m2": -1.37, "asymmetry": 0.41, "isotope": "87Sr", "quadrupole_coupling_size_MHz": 10.1, "highest_NQR_line_MHz": 1.66}, "Sr2": {"Vzz_1e21_V_per_m2": -2.93, "asymmetry": 0.54, "isotope": "87Sr", "quadrupole_coupling_size_MHz": 21.6, "highest_NQR_line_MHz": 3.51}, "Y1": {"Vzz_1e21_V_per_m2": 1.51, "asymmetry": 0.89}, "Y2": {"Vzz_1e21_V_per_m2": 0.79, "asymmetry": 0.96}, "Y3": {"Vzz_1e21_V_per_m2": -1.95, "asymmetry": 0.04}, "Sb1": {"Vzz_1e21_V_per_m2": -0.41, "asymmetry": 0.51, "Vzz_axis": "at 35° to its shortest bond (to O)", "isotope": "121Sb", "quadrupole_coupling_size_MHz": 5.44, "highest_NQR_line_MHz": 1.56}, "Sb2": {"Vzz_1e21_V_per_m2": -0.78, "asymmetry": 0.39, "Vzz_axis": "towards a neighbouring O", "isotope": "121Sb", "quadrupole_coupling_size_MHz": 10.3, "highest_NQR_line_MHz": 3.0}, "Sb3": {"Vzz_1e21_V_per_m2": -0.77, "asymmetry": 0.92, "Vzz_axis": "at 33° to its shortest bond (to O)", "isotope": "121Sb", "quadrupole_coupling_size_MHz": 10.1, "highest_NQR_line_MHz": 2.71}, "O1": {"Vzz_1e21_V_per_m2": 6.77, "asymmetry": 0.02, "isotope": "17O", "quadrupole_coupling_size_MHz": 4.19, "highest_NQR_line_MHz": 1.26}, "O2": {"Vzz_1e21_V_per_m2": 6.76, "asymmetry": 0.31, "isotope": "17O", "quadrupole_coupling_size_MHz": 4.19, "highest_NQR_line_MHz": 1.23}, "O3": {"Vzz_1e21_V_per_m2": 6.6, "asymmetry": 0.14, "isotope": "17O", "quadrupole_coupling_size_MHz": 4.09, "highest_NQR_line_MHz": 1.22}, "O4": {"Vzz_1e21_V_per_m2": 6.54, "asymmetry": 0.07, "isotope": "17O", "quadrupole_coupling_size_MHz": 4.05, "highest_NQR_line_MHz": 1.21}, "O5": {"Vzz_1e21_V_per_m2": 6.7, "asymmetry": 0.16, "isotope": "17O", "quadrupole_coupling_size_MHz": 4.15, "highest_NQR_line_MHz": 1.24}, "O6": {"Vzz_1e21_V_per_m2": 6.77, "asymmetry": 0.07, "isotope": "17O", "quadrupole_coupling_size_MHz": 4.19, "highest_NQR_line_MHz": 1.26}, "O7": {"Vzz_1e21_V_per_m2": 6.66, "asymmetry": 0.13, "isotope": "17O", "quadrupole_coupling_size_MHz": 4.12, "highest_NQR_line_MHz": 1.23}, "O8": {"Vzz_1e21_V_per_m2": 6.62, "asymmetry": 0.2, "isotope": "17O", "quadrupole_coupling_size_MHz": 4.1, "highest_NQR_line_MHz": 1.22}, "O9": {"Vzz_1e21_V_per_m2": 6.34, "asymmetry": 0.11, "isotope": "17O", "quadrupole_coupling_size_MHz": 3.93, "highest_NQR_line_MHz": 1.17}, "O10": {"Vzz_1e21_V_per_m2": 6.85, "asymmetry": 0.11, "isotope": "17O", "quadrupole_coupling_size_MHz": 4.24, "highest_NQR_line_MHz": 1.27}, "O11": {"Vzz_1e21_V_per_m2": 6.83, "asymmetry": 0.05, "isotope": "17O", "quadrupole_coupling_size_MHz": 4.23, "highest_NQR_line_MHz": 1.27}, "O12": {"Vzz_1e21_V_per_m2": 7.08, "asymmetry": 0.03, "isotope": "17O", "quadrupole_coupling_size_MHz": 4.38, "highest_NQR_line_MHz": 1.31}, "O13": {"Vzz_1e21_V_per_m2": 6.6, "asymmetry": 0.18, "isotope": "17O", "quadrupole_coupling_size_MHz": 4.08, "highest_NQR_line_MHz": 1.22}, "O14": {"Vzz_1e21_V_per_m2": 6.41, "asymmetry": 0.12, "isotope": "17O", "quadrupole_coupling_size_MHz": 3.97, "highest_NQR_line_MHz": 1.19}, "O15": {"Vzz_1e21_V_per_m2": 6.51, "asymmetry": 0.07, "isotope": "17O", "quadrupole_coupling_size_MHz": 4.03, "highest_NQR_line_MHz": 1.21}, "O16": {"Vzz_1e21_V_per_m2": 6.48, "asymmetry": 0.11, "isotope": "17O", "quadrupole_coupling_size_MHz": 4.01, "highest_NQR_line_MHz": 1.2}, "O17": {"Vzz_1e21_V_per_m2": 6.63, "asymmetry": 0.06, "isotope": "17O", "quadrupole_coupling_size_MHz": 4.1, "highest_NQR_line_MHz": 1.23}, "O18": {"Vzz_1e21_V_per_m2": 6.52, "asymmetry": 0.14, "isotope": "17O", "quadrupole_coupling_size_MHz": 4.04, "highest_NQR_line_MHz": 1.21}}}, "ground_state": {"method": "r²SCAN", "program": "dft", "energy_above_hull_meV_per_atom": 12, "magnetic_order": "none"}, "notes_on_the_results": {"notes": ["By Löwdin's projections, Sb1's p orbital along the axis of Vzz holds 0.60 electrons, and the two across it 0.60 each on average; Sb2's p orbital along the axis of Vzz holds 0.60 electrons, and the two across it 0.60 each on average; Sb3's p orbital along the axis of Vzz holds 0.60 electrons, and the two across it 0.60 each on average. These counts move charge from anions to cations, so they compare only between sites with like neighbours, and to about 0.03 electron. In our tests an imbalance of under 0.2 electron followed the gradient poorly.", "Where the asymmetry is near 1, Vzz's sign and axis say little."]}, "run_times": {"this_property": ["r²SCAN single point with electric field gradients (30 atoms, 120 k-points): 44 s on 16 vCPUs (AMD EPYC).", "r²SCAN single point (30 atoms, 120 k-points): 68 s on 16 vCPUs (AMD EPYC).", "Together these used 30 vCPU-minutes."]}}